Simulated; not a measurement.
{"formula": "Y3Al2Si4", "space_group": "C2/m", "property": "relaxed structure and formation energy", "method": {"name": "r²SCAN", "program": "dft", "known_error": "On alloys and other crystals with few anions or none in our tests, it missed measured formation enthalpies by 0.05 eV per atom and volumes by 1.5% on average. Its competing phases and elements may have used any of our builds. Put on one zero, their energies agreed within 0.13 meV per atom in nine of ten, but about one magnetic run in fifty ended in another state."}, "notes": ["A learned potential took the relaxation's first steps, and DFT finished it. No distortion of lower symmetry was looked for, except any that an order of spins or orbitals brings, so the crystal may be unstable against one.", "The hull is built from a list of measured and predicted phases of these elements, in the same method. Most of those were relaxed by a learned potential and then loosely by DFT, which in a few left the potential's cell as it was.", "In our tests the cohesive energies of 22 transition metals missed by 0.4 eV per atom on average, and a compound carries its elements' errors in proportion.", "The states at the Fermi level are averaged over about 0.1 eV.", "A label such as Y1 counts that element's sites, in the structure's order.", "The formation energy is relative to hcp Y (ferromagnetic in r²SCAN, unlike the real metal; the moments lower that metal by about 40 meV per Y atom), fcc Al and diamond Si.", "Our list of phases has no other structure of this formula, so none was compared."], "structure": {"cell": {"a": 10.712, "b": 4.159, "c": 8.17, "beta": 102.56}, "sites": [["Y", "2a", 0, 0, 0], ["Y", "4i", 0.3358, 0, 0.3291], ["Al", "4i", 0.387, 0, 0.7229], ["Si", "4i", 0.0597, 0, 0.3925], ["Si", "4i", 0.279, 0, 0.9506]], "relaxed_in": "r²SCAN", "before_relaxation": {"source": "a calculated one from the Alexandria database", "space_group": "C2/m", "cell": {"a": 10.709, "b": 4.182, "c": 8.178, "beta": 103.21}, "sites": [["Y", "2a", 0, 0, 0], ["Y", "4i", 0.3363, 0, 0.3285], ["Al", "4i", 0.3862, 0, 0.7226], ["Si", "4i", 0.0595, 0, 0.392], ["Si", "4i", 0.2794, 0, 0.9516]]}}, "values": {"formation_energy_eV_per_atom": -0.603, "energy_above_hull_meV_per_atom": 57, "cohesive_energy_eV_per_atom": 4.85, "band_gap_eV": 0.0, "states_at_fermi_level_per_eV_per_atom": 0.38, "unenhanced_sommerfeld_coefficient_mJ_per_K2_per_mol_of_atoms": 0.9, "density_g_per_cm3": 4.05, "volume_Å3_per_atom": 19.74, "magnetic_order": "none", "dimensions_of_bonding": 3, "is_polar": false, "nearest_neighbours_Å": {"Si–Si": 2.36, "Al–Si": 2.39, "Y–Si": 3.02}, "neighbours": {"Y1": "8 Si (2 at 3.10, 4 at 3.11 and 2 at 3.13 Å) and 4 Al at 3.12 Å", "Y2": "8 Si at 3.02 to 3.14 Å and 4 Al (1 at 3.09, 2 at 3.12 and 1 at 3.14 Å)", "Al": "3 Si (1 at 2.39 and 2 at 2.40 Å) and 6 Y (1 at 3.09, 4 at 3.12 and 1 at 3.14 Å)", "Si1": "1 Si at 2.39 Å, 2 Al at 2.40 Å and 6 Y (3 at 3.11 and 3 at 3.13 Å)", "Si2": "2 Si at 2.36 Å, 1 Al at 2.39 Å and 6 Y at 3.02 to 3.14 Å"}, "shortest_distances_of_other_pairs_Å": {"Y–Y": 3.99}, "lowest_mixture_of_other_formulas": [{"formula": "YAlSi", "space_group": "Cmcm", "share_of_atoms": 0.667, "formation_energy_eV_per_atom": -0.667, "structure_is_from": "the Materials Project"}, {"formula": "Y3Si5", "space_group": "P-62c", "share_of_atoms": 0.296, "formation_energy_eV_per_atom": -0.725, "structure_is_from": "our own calculations"}, {"formula": "Si", "share_of_atoms": 0.037}], "energy_above_that_mixture_meV_per_atom": 57}, "notes_on_the_results": {"notes": ["No lower state came from starting with parallel or opposed spins."]}, "run_times": {"relaxation_and_ground_state": ["The learned potential PET-MAD, first guess at the structure, which DFT may not use (9 atoms): 17 s on 4 vCPUs (AMD EPYC).", "r²SCAN single point, 4 runs (9 atoms): from 7 s (200 k-points, light settings) to 12 s (240 k-points, light settings) on 4 vCPUs (AMD EPYC), summing to 38 s.", "r²SCAN single point, 9 runs: from 6 s (9 atoms, 200 k-points, spin-polarised, light settings) to 12 s (18 atoms, 120 k-points, spin-polarised, light settings) on 16 vCPUs (AMD EPYC), summing to 75 s.", "r²SCAN relaxation, 2 runs (9 atoms, 5 steps): 9 s (225 k-points) and 14 s (480 k-points) on 16 vCPUs (AMD EPYC).", "r²SCAN single point with band energies (9 atoms, 240 k-points, bands at 353 k-points): 12 s on 16 vCPUs (AMD EPYC).", "Together these used 33 vCPU-minutes."]}}